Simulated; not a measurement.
{"formula": "LaIr2GaSi", "space_group": "P4/nmm", "property": "Mössbauer parameters", "of": {"nucleus": "193Ir"}, "method": {"name": "r²SCAN", "program": "dft", "known_error": "These runs use's own PAW data, which differ from the ground state's."}, "notes": ["Spin–orbit coupling is left out, which can move the gradients at and beside Ir. In our tests it moved some heavy elements' by next to nothing, and Bi's in Bi₂Se₃ by over half."], "values": {"sites": {"Ir1": {"isomer_shift_mm_per_s": 0.03, "quadrupole_splitting_mm_per_s": 1.25, "Vzz_1e21_V_per_m2": 8.08, "asymmetry": 0, "Vzz_axis": "along c"}, "Ir2": {"isomer_shift_mm_per_s": 1.26, "quadrupole_splitting_mm_per_s": -2.75, "Vzz_1e21_V_per_m2": -17.8, "asymmetry": 0, "Vzz_axis": "along c (towards a neighbouring Si)"}}, "mean_isomer_shift_mm_per_s": 0.64}, "structure": {"origin_choice": 2, "cell": {"a": 4.181, "c": 10.367}, "sites": [["La", "2c", 0.25, 0.25, 0.2513], ["Ir", "2a", 0.75, 0.25, 0], ["Ir", "2c", 0.25, 0.25, 0.6452], ["Ga", "2b", 0.75, 0.25, 0.5], ["Si", "2c", 0.25, 0.25, 0.879]], "relaxed_in": "r²SCAN", "starting_structure": "a calculated one from the Open Quantum Materials Database"}, "ground_state": {"method": "r²SCAN", "program": "dft", "energy_above_hull_meV_per_atom": 0, "magnetic_order": "none"}, "notes_on_the_results": {"notes": ["The parameters are for atoms at rest. Velocities are for the γ ray of 73 keV. The splitting has the sign of eQVzz, for the ground level's tabulated quadrupole moment Q of +751 mb (Stone, IAEA, INDC(NDS)-0833, 2021). A site's number counts its element's sites in the structure's order.", "By Löwdin's projections in the DFT code, Ir1's d orbitals hold 8.07 electrons, and dxy + dx²−y² − (dxz + dyz)/2 − dz² is −0.21, with z along the axis of Vzz; Ir2's d orbitals hold 8.14 electrons, and dxy + dx²−y² − (dxz + dyz)/2 − dz² is +0.06, with z along the axis of Vzz. These counts move charge from anions to cations, so they compare only between sites with like neighbours, and to about 0.03 electron. A positive imbalance makes Vzz more positive, but uneven p orbitals, which aren't counted, often outweigh it.", "The isomer shift is against Ir metal, from the density at the nucleus by a straight line that is fitted to the measured shifts of 7 sites. So few sites make the known error itself unsure, and five of them are complex ions, which we calculated in salts of our own choice."]}, "run_times": {"this_property": ["r²SCAN single point with electric field gradients (10 atoms, 2,250 k-points): 38 s on 4 vCPUs (AMD EPYC).", "r²SCAN single point with electric field gradients on a coarser k-mesh as a check (10 atoms, 1,014 k-points): 75 s on 4 vCPUs (Intel Xeon).", "r²SCAN single point (10 atoms, 486 k-points): 28 s on 4 vCPUs (AMD EPYC).", "Together these used 9.4 vCPU-minutes."]}}